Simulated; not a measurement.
{"formula": "Li4Cu3O6", "space_group": "Cm", "property": "plasma frequency and Fermi velocity", "method": {"name": "r²SCAN", "program": "The DFT code and BoltzTraP2 26.3.1", "known_error": "In our tests on 28 metals, its plasma frequencies missed the measured ones by 13% in the median and were mostly too high, most of all in the magnets Fe and FeSn, at 1.7 and 2.6 times the measured."}, "notes": ["BoltzTraP2 interpolated the bands from 582 irreducible k-points. The sums over the Fermi surface are at 300 K, without spin–orbit coupling. The plasma frequency is Drude's, unscreened. All electrons are taken to have one mean free path λ, which isn't calculated. Correlations that make electrons heavier are left out.", "These are the figures of the magnetic order that is given, and can change much with that order.", "The remaining notes are on the crystal's structure and ground state.", "Without a U, r²SCAN can turn an insulating oxide or halide with moments into a metal.", "r²SCAN can give a metal moments that are too large, or that the real one lacks, and can choose the wrong order."], "caution": "Some of these results are doubtful; see the notes after them.", "values": {"plasma_frequency_eV": 0.71, "rms_fermi_velocity_1e5_m_per_s": 1.06, "resistivity_times_mean_free_path_1e-16_ohm_m2": 113, "lowest_plasma_frequency_eV": 0.2, "highest_plasma_frequency_eV": 0.87, "resistivity_times_mean_free_path_along_best_axis_1e-16_ohm_m2": 70.6, "resistivity_times_mean_free_path_along_worst_axis_1e-16_ohm_m2": 925, "spin_polarisation_of_current_percent": 100}, "structure": {"cell": {"a": 10.062, "b": 8.159, "c": 7.19, "beta": 116.83}, "sites": [["Li", "2a", 0, 0, 0], ["Li", "2a", 0.4045, 0, 0.693], ["Li", "4b", 0.0224, 0.3374, 0.0458], ["Li", "4b", 0.2206, 0.1639, 0.2896], ["Li", "4b", 0.3179, 0.3389, 0.6006], ["Cu", "2a", 0.2255, 0, 0.9087], ["Cu", "2a", 0.5159, 0, 0.4204], ["Cu", "4b", 0.0063, 0.1636, 0.416], ["Cu", "4b", 0.2118, 0.3333, 0.8885], ["O", "2a", 0.0822, 0, 0.3146], ["O", "2a", 0.6033, 0, 0.9341], ["O", "2a", 0.7976, 0, 0.8], ["O", "2a", 0.9222, 0, 0.4992], ["O", "4b", 0.1034, 0.3208, 0.3453], ["O", "4b", 0.1394, 0.1638, 0.9938], ["O", "4b", 0.3169, 0.1649, 0.8353], ["O", "4b", 0.4183, 0.1731, 0.4949]], "relaxed_in": "r²SCAN", "starting_structure": "a calculated one from the Materials Project"}, "ground_state": {"method": "r²SCAN", "program": "dft", "energy_above_hull_meV_per_atom": 17, "magnetic_order": "ferromagnetic", "kind_of_order_is_decided_in_this_method": false}, "notes_on_the_results": {"notes": ["The plasma frequency is 0.87 eV at 4° from a, 0.84 along b and 0.20 at 4° from the normal to the ab plane, with a root mean square of 0.71.", "The resistivity times λ is 70.6 × 10⁻¹⁶ Ω m² at 3° from a, 89.1 along b and 925 at 3° from the normal to the ab plane, with a harmonic mean of 113.", "The mean plasma frequency is 0.71 eV for the majority spin and 0.00 eV for the minority spin, which add in squares. In these sums the two spins have 0.17 and 0.00 states per eV and atom. With one relaxation time, the current's spin polarisation is 100%, in favour of the majority spin.", "A plasma frequency under 0.2 eV may be mostly the k-mesh's noise.", "The remaining notes are on the crystal's structure and ground state.", "Learned potentials relaxed some other structures of this formula and put them higher, and DFT didn't calculate them, so one may still be lower.", "The magnetic order is undecided, since the lowest states are too close to rank with confidence.", "The ground state's Fermi level lies about 0.5 eV above a gap of about 0.3 eV, with 2 electrons between them for every 26 atoms."]}, "run_times": {"this_property": ["r²SCAN single point with band energies, 6 runs (26 atoms, 384 k-points, spin-polarised): from 1.8 min to 6.2 min (both of those: bands at 320 k-points) on 16 vCPUs, summing to 21 min.", "BoltzTraP2, band interpolation and Boltzmann transport, 3 runs (26 atoms, 7 bands): from 3 s (582 irreducible k-points) to 4 s (222 irreducible k-points) on 4 vCPUs (AMD EPYC), summing to 11 s.", "Together these used 5.7 vCPU-hours."]}}